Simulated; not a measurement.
{"formula": "C11H11NO6", "space_group": "P-1", "property": "spin–orbit splittings at the band edges", "method": {"name": "r²SCAN with spin–orbit coupling", "program": "dft", "known_error": "In our tests on 11 semiconductors with no atom heavier than tellurium, r²SCAN's split-off energies were typically 5% under the measured ones (in Carrier and Wei, arXiv:cond-mat/0403409), while its gaps are usually too narrow, and its spin splittings have had only one test against measurement (Sakano et al., arXiv:1205.3005)."}, "notes": ["The bands, and so the gap, were made self-consistent with spin–orbit coupling, with no atom moved.", "The crystal has an inversion, which with time reversal keeps every level twofold, so no band's spins are split.", "Coordinates of k are in the reciprocal axes of the conventional cell.", "The remaining notes are on the crystal's structure and ground state.", "In a crystal of molecules, the gap in r²SCAN+rVV10 was typically 35 to 45% narrower than by G₀W₀ in our tests."], "caution": "The crystal's structure or ground state is in some doubt; see the notes after the results.", "structure": {"cell": {"a": 7.167, "b": 8.234, "c": 9.398, "alpha": 103.21, "beta": 90.81, "gamma": 100.33}, "sites": [["C", "2i", -0.0059, 0.4868, 0.1967], ["C", "2i", 0.1983, 0.9577, 0.8736], ["C", "2i", 0.1927, 0.8527, 0.3162], ["C", "2i", 0.2183, 0.0135, 0.4068], ["C", "2i", 0.194, 0.5387, 0.2735], ["C", "2i", 0.2227, 0.7153, 0.3716], ["C", "2i", 0.2685, 0.0374, 0.5545], ["C", "2i", 0.2766, 0.7434, 0.5198], ["C", "2i", 0.2983, 0.9032, 0.6156], ["C", "2i", 0.3331, 0.5263, 0.1532], ["C", "2i", 0.3555, 0.9227, 0.7736], ["H", "2i", 0.1133, 0.5179, 0.7227], ["H", "2i", -0.0313, 0.5779, 0.1346], ["H", "2i", -0.0215, 0.3625, 0.1214], ["H", "2i", 0.1444, 0.0497, 0.0694], ["H", "2i", 0.1504, 0.8339, 0.2019], ["H", "2i", 0.1952, 0.1206, 0.3653], ["H", "2i", 0.216, 0.4488, 0.3384], ["H", "2i", 0.3048, 0.6377, 0.5624], ["H", "2i", 0.3961, 0.8052, 0.7881], ["H", "2i", 0.4783, 0.0237, 0.8122], ["H", "2i", 0.4865, 0.6029, 0.94], ["O", "2i", 0.0294, 0.9171, 0.8314], ["O", "2i", 0.2575, 0.0288, 0.0097], ["O", "2i", 0.2836, 0.2335, 0.7761], ["O", "2i", 0.3097, 0.3269, 0.5788], ["O", "2i", 0.3458, 0.6196, 0.0671], ["O", "2i", 0.4283, 0.4035, 0.1459], ["N", "2i", 0.2886, 0.2105, 0.6424]], "relaxed_in": "r²SCAN+rVV10", "starting_structure": "a measured one from the Crystallography Open Database"}, "values": {"r²SCAN_gap_without_the_coupling_eV": 3.0, "r²SCAN_gap_with_the_coupling_eV": 3.0, "valence_top_at": "zone-boundary point k = (0.5, 0, −0.5)", "conduction_bottom_at": "zone-boundary point k = (0.5, 0, −0.5)", "valence_spin_splitting_meV": 0, "valence_spin_splitting_coefficient_α_eV_Å": 0, "conduction_spin_splitting_meV": 0, "conduction_spin_splitting_coefficient_α_eV_Å": 0}, "ground_state": {"method": "r²SCAN+rVV10", "program": "dft", "energy_above_hull_meV_per_atom": 287, "magnetic_order": "none"}, "notes_on_the_results": {"notes": ["Without the coupling, neither edge is a threefold level that lies clear of the other bands, so no split-off energy is given.", "The remaining notes are on the crystal's structure and ground state.", "The crystal's relaxation moved far from the starting structure.", "Its volume ends 10% smaller than in the measured structure from which it began. The calculation leaves out thermal and zero-point expansion."]}, "run_times": {"this_property": ["r²SCAN single point, 2 runs (58 atoms): 10 s (24 k-points) and 38 s (90 k-points) on 16 vCPUs (Intel Xeon).", "r²SCAN single point with band energies, 3 runs (58 atoms, 24 k-points): from 12 s (bands at 52 k-points) to 20 s (bands at 15 k-points) on 16 vCPUs, summing to 51 s.", "r²SCAN+SOC single point with band energies (58 atoms, 24 k-points, with a search for the band edges over many further k-points): 18 s on 16 vCPUs (AMD EPYC).", "Together these used 31 vCPU-minutes."]}}